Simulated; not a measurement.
{"material": "amorphous Lu₀.₇Si₀.₃O₁.₆₅ on GaN", "family": "amorphous insulators on GaN and silicon carbide", "design": {"channel": "GaN", "host": "Lu", "guest": "Si", "share": 0.3, "nitrogen": 0}, "what": "one periodic stack of amorphous Lu₀.₇Si₀.₃O₁.₆₅ and GaN(0001), with two interfaces", "formula": "Ga120Lu28H18N120O75Si12", "method": "Quenched from the melt with the learned potential PET-MAD, and partly relaxed in r²SCAN with the channel's inner planes held. The barriers use this stack's line-up, HSE06 edges for the channel, and dielectric-dependent PBE0 edges for the vibrating glass. The channel is two mirrored halves, whose backs are capped with hydrogen and face each other across a gap.", "check_against_measurements": {"summary": "Barriers for holes were compared with 18 photoemission values from three groups, mostly of simple oxides on GaN. A change of insulator within one group's values was 0.63 eV off, against 1.03 eV for predicting no change, but among the metal oxides alone it was hardly better than predicting no change. Barriers for electrons failed the same check (1.6 eV off, no better than no change), and oxynitrides, the interface's own dipole and the other properties are unchecked.", "properties": {"barrier for holes": {"bar": "missed, with an error in a change of 0.63 eV, where 0.5 was allowed and predicting no change gives 1.03", "least_change_taken_as_resolved": "0.65 eV"}}, "failed": {"barrier for electrons": "an error in a change of 1.63 eV, against a bar of 0.50 and 1.60 for predicting no change"}}, "known_limit": "Against 12 measured cases on GaN and SiC, ten of this method's conduction edges were within about 0.8 eV, as often high as low. MgO's was about 3 eV too low, and that of an oxide of Al and Ti 1.5 eV too high. So a change in the barrier for electrons between insulators was no better than predicting none.", "caveats": ["By our own rule, a cell is partly crystallised if its cations' strongest Bragg peak is over half a perfect crystal's. Glassy ones have 0.15 to 0.4 of it, and some lie between.", "The hybrid's gaps of these glasses can miss those of real films by about 2 eV either way. Silica's is 9.9 eV against a measured 8.9 (Afanas'ev and Stesmans, 2000), and MgO's barriers on GaN are 2.3 eV for holes and 0.1 for electrons, against a measured 1.2 and 2.8 (Supardan and colleagues, 2019)."], "quench_ps": 13.8, "partly_crystallised": false, "strongest_bragg_peak_of_the_cations": 0.209, "barriers_ev": {"electrons": 1.881, "holes": 1.548}, "r2scan_gap_at_one_k_point_ev": 2.356, "largest_force_left_ev_angstrom": 0.055, "structure_from_learned_potential": {"lattice_angstrom": [[9.567, 5.524, 0.0], [-9.567, 5.524, 0.0], [0.0, 0.0, 45.238]], "sites_fractional": [["Ga", 0.9927, 0.4911, 0.6209], ["Ga", 0.1673, 0.8304, 0.6209], ["Ga", 0.0018, 1.0, 0.6208], ["Ga", 0.1691, 0.339, 0.6193], ["Ga", 0.3336, 0.6694, 0.6176], ["Ga", 0.3342, 0.1635, 0.6183], ["Ga", 0.4977, 0.5021, 0.6186], ["Ga", 0.6695, 0.834, 0.6191], ["Ga", 0.5071, 0.0062, 0.6224], ["Ga", 0.6663, 0.3376, 0.6197], ["Ga", 0.8352, 0.6647, 0.6213], ["Ga", 0.8381, 0.1647, 0.6189], ["N", 0.1622, 0.6618, 0.6065], ["N", 0.3362, 0.9962, 0.6064], ["N", 0.167, 0.1689, 0.6068], ["N", 0.3334, 0.5023, 0.6046], ["N", 0.5025, 0.8373, 0.6062], ["N", 0.4978, 0.3349, 0.6056], ["N", 0.6678, 0.6647, 0.6063], ["N", 0.8367, 0.9981, 0.6052], ["N", 0.6712, 0.1708, 0.6064], ["N", 0.8323, 0.5007, 0.6054], ["N", 0.0016, 0.8338, 0.6066], ["N", 0.0024, 0.3327, 0.6051], ["Ga", 0.1652, 0.6658, 0.563], ["Ga", 0.334, 0.9986, 0.5631], ["Ga", 0.1661, 0.1668, 0.563], ["Ga", 0.3332, 0.5, 0.5619], ["Ga", 0.5008, 0.8348, 0.5629], ["Ga", 0.5001, 0.3337, 0.5624], ["Ga", 0.6675, 0.6664, 0.5629], ["Ga", 0.8342, 0.9999, 0.5625], ["Ga", 0.667, 0.167, 0.5631], ["Ga", 0.8333, 0.5004, 0.5627], ["Ga", 0.0001, 0.8333, 0.5633], ["Ga", 0.0003, 0.3338, 0.5624], ["N", 0.0, 0.5, 0.5487], ["N", 0.1667, 0.8333, 0.5487], ["N", 0.0, 0.0, 0.5487], ["N", 0.1667, 0.3333, 0.5487], ["N", 0.3333, 0.6667, 0.5487], ["N", 0.3333, 0.1667, 0.5487], ["N", 0.5, 0.5, 0.5487], ["N", 0.6667, 0.8333, 0.5487], ["N", 0.5, 0.0, 0.5487], ["N", 0.6667, 0.3333, 0.5487], ["N", 0.8333, 0.6667, 0.5487], ["N", 0.8333, 0.1667, 0.5487], ["Ga", 0.0, 0.5, 0.5054], ["Ga", 0.1667, 0.8333, 0.5054], ["Ga", 0.0, 0.0, 0.5054], ["Ga", 0.1667, 0.3333, 0.5054], ["Ga", 0.3333, 0.6667, 0.5054], ["Ga", 0.3333, 0.1667, 0.5054], ["Ga", 0.5, 0.5, 0.5054], ["Ga", 0.6667, 0.8333, 0.5054], ["Ga", 0.5, 0.0, 0.5054], ["Ga", 0.6667, 0.3333, 0.5054], ["Ga", 0.8333, 0.6667, 0.5054], ["Ga", 0.8333, 0.1667, 0.5054], ["N", 0.1667, 0.6667, 0.4913], ["N", 0.3333, 1.0, 0.4913], ["N", 0.1667, 0.1667, 0.4913], ["N", 0.3333, 0.5, 0.4913], ["N", 0.5, 0.8333, 0.4913], ["N", 0.5, 0.3333, 0.4913], ["N", 0.6667, 0.6667, 0.4913], ["N", 0.8333, 1.0, 0.4913], ["N", 0.6667, 0.1667, 0.4913], ["N", 0.8333, 0.5, 0.4913], ["N", 0.0, 0.8333, 0.4913], ["N", 1.0, 0.3333, 0.4913], ["Ga", 0.1667, 0.6667, 0.448], ["Ga", 0.3333, 1.0, 0.448], ["Ga", 0.1667, 0.1667, 0.448], ["Ga", 0.3333, 0.5, 0.448], ["Ga", 0.5, 0.8333, 0.448], ["Ga", 0.5, 0.3333, 0.448], ["Ga", 0.6667, 0.6667, 0.448], ["Ga", 0.8333, 1.0, 0.448], ["Ga", 0.6667, 0.1667, 0.448], ["Ga", 0.8333, 0.5, 0.448], ["Ga", 0.0, 0.8333, 0.448], ["Ga", 1.0, 0.3333, 0.448], ["N", 0.0, 0.5, 0.4338], ["N", 0.1667, 0.8333, 0.4338], ["N", 0.0, 0.0, 0.4338], ["N", 0.1667, 0.3333, 0.4338], ["N", 0.3333, 0.6667, 0.4338], ["N", 0.3333, 0.1667, 0.4338], ["N", 0.5, 0.5, 0.4338], ["N", 0.6667, 0.8333, 0.4338], ["N", 0.5, 0.0, 0.4338], ["N", 0.6667, 0.3333, 0.4338], ["N", 0.8333, 0.6667, 0.4338], ["N", 0.8333, 0.1667, 0.4338], ["Ga", 0.0, 0.5, 0.3906], ["Ga", 0.1667, 0.8333, 0.3906], ["Ga", 0.0, 0.0, 0.3906], ["Ga", 0.1667, 0.3333, 0.3906], ["Ga", 0.3333, 0.6667, 0.3906], ["Ga", 0.3333, 0.1667, 0.3906], ["Ga", 0.5, 0.5, 0.3906], ["Ga", 0.6667, 0.8333, 0.3906], ["Ga", 0.5, 0.0, 0.3906], ["Ga", 0.6667, 0.3333, 0.3906], ["Ga", 0.8333, 0.6667, 0.3906], ["Ga", 0.8333, 0.1667, 0.3906], ["N", 0.1667, 0.6667, 0.3764], ["N", 0.3333, 1.0, 0.3764], ["N", 0.1667, 0.1667, 0.3764], ["N", 0.3333, 0.5, 0.3764], ["N", 0.5, 0.8333, 0.3764], ["N", 0.5, 0.3333, 0.3764], ["N", 0.6667, 0.6667, 0.3764], ["N", 0.8333, 1.0, 0.3764], ["N", 0.6667, 0.1667, 0.3764], ["N", 0.8333, 0.5, 0.3764], ["N", 0.0, 0.8333, 0.3764], ["N", 1.0, 0.3333, 0.3764], ["H", 0.3333, 1.0, 0.3539], ["H", 0.1667, 0.1667, 0.3539], ["H", 0.3333, 0.5, 0.3539], ["H", 0.5, 0.8333, 0.3539], ["H", 0.6667, 0.6667, 0.3539], ["H", 0.6667, 0.1667, 0.3539], ["H", 0.8333, 0.5, 0.3539], ["H", 0.0, 0.8333, 0.3539], ["H", 1.0, 0.3333, 0.3539], ["Ga", 0.001, 0.5009, 0.0049], ["Ga", 0.1692, 0.8322, 0.0001], ["Ga", 0.9925, 0.0001, 0.9963], ["Ga", 0.1631, 0.3325, 0.9973], ["Ga", 0.3307, 0.6633, 0.0008], ["Ga", 0.3273, 0.1602, 0.997], ["Ga", 0.4923, 0.4938, 0.9995], ["Ga", 0.6619, 0.8272, 0.001], ["Ga", 0.5026, 0.0082, 0.0017], ["Ga", 0.6594, 0.3255, 0.0011], ["Ga", 0.8291, 0.6619, 0.0074], ["Ga", 0.8304, 0.1681, 0.9996], ["N", 0.1681, 0.6684, 0.0158], ["N", 0.3272, 0.9982, 0.0147], ["N", 0.1611, 0.1624, 0.0124], ["N", 0.3286, 0.4973, 0.0144], ["N", 0.4965, 0.8333, 0.0135], ["N", 0.492, 0.3268, 0.0137], ["N", 0.6612, 0.66, 0.0151], ["N", 0.8285, 0.9981, 0.0134], ["N", 0.6709, 0.1695, 0.0167], ["N", 0.8311, 0.4973, 0.016], ["N", 0.9983, 0.8329, 0.0116], ["N", 0.9982, 0.3316, 0.0145], ["Ga", 0.168, 0.6679, 0.0584], ["Ga", 0.3328, 0.001, 0.0574], ["Ga", 0.1666, 0.1665, 0.0558], ["Ga", 0.332, 0.4989, 0.0572], ["Ga", 0.4993, 0.8337, 0.0572], ["Ga", 0.4981, 0.3317, 0.0568], ["Ga", 0.6641, 0.6655, 0.0585], ["Ga", 0.8335, 0.0005, 0.0567], ["Ga", 0.668, 0.1672, 0.0585], ["Ga", 0.8325, 0.498, 0.059], ["Ga", 0.002, 0.836, 0.0573], ["Ga", 0.0001, 0.3316, 0.0575], ["N", 0.0, 0.5, 0.0716], ["N", 0.1667, 0.8333, 0.0716], ["N", 0.0, 0.0, 0.0716], ["N", 0.1667, 0.3333, 0.0716], ["N", 0.3333, 0.6667, 0.0716], ["N", 0.3333, 0.1667, 0.0716], ["N", 0.5, 0.5, 0.0716], ["N", 0.6667, 0.8333, 0.0716], ["N", 0.5, 0.0, 0.0716], ["N", 0.6667, 0.3333, 0.0716], ["N", 0.8333, 0.6667, 0.0716], ["N", 0.8333, 0.1667, 0.0716], ["Ga", 0.0, 0.5, 0.1148], ["Ga", 0.1667, 0.8333, 0.1148], ["Ga", 0.0, 0.0, 0.1148], ["Ga", 0.1667, 0.3333, 0.1148], ["Ga", 0.3333, 0.6667, 0.1148], ["Ga", 0.3333, 0.1667, 0.1148], ["Ga", 0.5, 0.5, 0.1148], ["Ga", 0.6667, 0.8333, 0.1148], ["Ga", 0.5, 0.0, 0.1148], ["Ga", 0.6667, 0.3333, 0.1148], ["Ga", 0.8333, 0.6667, 0.1148], ["Ga", 0.8333, 0.1667, 0.1148], ["N", 0.1667, 0.6667, 0.129], ["N", 0.3333, 1.0, 0.129], ["N", 0.1667, 0.1667, 0.129], ["N", 0.3333, 0.5, 0.129], ["N", 0.5, 0.8333, 0.129], ["N", 0.5, 0.3333, 0.129], ["N", 0.6667, 0.6667, 0.129], ["N", 0.8333, 1.0, 0.129], ["N", 0.6667, 0.1667, 0.129], ["N", 0.8333, 0.5, 0.129], ["N", 0.0, 0.8333, 0.129], ["N", 1.0, 0.3333, 0.129], ["Ga", 0.1667, 0.6667, 0.1722], ["Ga", 0.3333, 1.0, 0.1722], ["Ga", 0.1667, 0.1667, 0.1722], ["Ga", 0.3333, 0.5, 0.1722], ["Ga", 0.5, 0.8333, 0.1722], ["Ga", 0.5, 0.3333, 0.1722], ["Ga", 0.6667, 0.6667, 0.1722], ["Ga", 0.8333, 1.0, 0.1722], ["Ga", 0.6667, 0.1667, 0.1722], ["Ga", 0.8333, 0.5, 0.1722], ["Ga", 0.0, 0.8333, 0.1722], ["Ga", 1.0, 0.3333, 0.1722], ["N", 0.0, 0.5, 0.1864], ["N", 0.1667, 0.8333, 0.1864], ["N", 0.0, 0.0, 0.1864], ["N", 0.1667, 0.3333, 0.1864], ["N", 0.3333, 0.6667, 0.1864], ["N", 0.3333, 0.1667, 0.1864], ["N", 0.5, 0.5, 0.1864], ["N", 0.6667, 0.8333, 0.1864], ["N", 0.5, 0.0, 0.1864], ["N", 0.6667, 0.3333, 0.1864], ["N", 0.8333, 0.6667, 0.1864], ["N", 0.8333, 0.1667, 0.1864], ["Ga", 0.0, 0.5, 0.2296], ["Ga", 0.1667, 0.8333, 0.2296], ["Ga", 0.0, 0.0, 0.2296], ["Ga", 0.1667, 0.3333, 0.2296], ["Ga", 0.3333, 0.6667, 0.2296], ["Ga", 0.3333, 0.1667, 0.2296], ["Ga", 0.5, 0.5, 0.2296], ["Ga", 0.6667, 0.8333, 0.2296], ["Ga", 0.5, 0.0, 0.2296], ["Ga", 0.6667, 0.3333, 0.2296], ["Ga", 0.8333, 0.6667, 0.2296], ["Ga", 0.8333, 0.1667, 0.2296], ["N", 0.1667, 0.6667, 0.2438], ["N", 0.3333, 1.0, 0.2438], ["N", 0.1667, 0.1667, 0.2438], ["N", 0.3333, 0.5, 0.2438], ["N", 0.5, 0.8333, 0.2438], ["N", 0.5, 0.3333, 0.2438], ["N", 0.6667, 0.6667, 0.2438], ["N", 0.8333, 1.0, 0.2438], ["N", 0.6667, 0.1667, 0.2438], ["N", 0.8333, 0.5, 0.2438], ["N", 0.0, 0.8333, 0.2438], ["N", 1.0, 0.3333, 0.2438], ["H", 0.3333, 1.0, 0.2663], ["H", 0.1667, 0.1667, 0.2663], ["H", 0.3333, 0.5, 0.2663], ["H", 0.5, 0.8333, 0.2663], ["H", 0.6667, 0.6667, 0.2663], ["H", 0.6667, 0.1667, 0.2663], ["H", 0.8333, 0.5, 0.2663], ["H", 0.0, 0.8333, 0.2663], ["H", 1.0, 0.3333, 0.2663], ["O", 0.8209, 0.1385, 0.8066], ["Lu", 0.5048, 0.3393, 0.9355], ["Si", 0.716, 0.5539, 0.8926], ["O", 0.6792, 0.8287, 0.6593], ["Lu", 0.7689, 0.9826, 0.9364], ["O", 0.1982, 0.813, 0.9587], ["O", 0.4742, 0.491, 0.9596], ["Lu", 0.0507, 0.9045, 0.8121], ["O", 0.3491, 0.6603, 0.6588], ["O", 0.7672, 0.9225, 0.7667], ["O", 0.5749, 0.0619, 0.7778], ["O", 0.6612, 0.0145, 0.719], ["Lu", 0.5374, 0.8873, 0.8789], ["O", 0.3016, 0.6459, 0.9587], ["Si", 0.9675, 0.1685, 0.8201], ["O", 0.4743, 0.7338, 0.7695], ["O", 0.0804, 0.5516, 0.7225], ["Lu", 0.2868, 0.6573, 0.7439], ["O", 0.3725, 0.2594, 0.8409], ["O", 0.6425, 0.3335, 0.66], ["O", 0.9262, 0.7073, 0.7883], ["O", 0.9666, 0.0028, 0.9558], ["Lu", 0.3019, 0.6504, 0.8411], ["Si", 0.8861, 0.196, 0.8788], ["O", 0.6516, 0.6012, 0.7971], ["O", 0.3883, 0.1834, 0.7826], ["Si", 0.1265, 0.8739, 0.7464], ["Lu", 0.004, 0.6347, 0.685], ["O", 0.3369, 0.1506, 0.6586], ["O", 0.6614, 0.7782, 0.7188], ["O", 0.3747, 0.833, 0.7177], ["Lu", 0.4922, 0.6659, 0.9309], ["O", 0.3522, 0.5534, 0.709], ["O", 0.4979, 0.1691, 0.9015], ["O", 0.5531, 0.1892, 0.8295], ["O", 0.8992, 0.0083, 0.7152], ["Si", 0.9405, 0.4128, 0.7328], ["O", 0.3196, 0.8989, 0.8852], ["O", 0.9223, 0.3984, 0.7681], ["O", 0.6591, 0.3693, 0.7664], ["O", 0.2668, 0.0093, 0.8276], ["Lu", 0.8824, 0.8874, 0.8738], ["O", 0.1236, 0.6298, 0.9137], ["O", 0.3998, 0.6365, 0.8817], ["O", 0.1992, 0.5434, 0.7923], ["O", 0.6992, 0.8474, 0.8963], ["O", 0.0128, 0.0026, 0.6629], ["Lu", 0.8282, 0.8213, 0.6859], ["Lu", 0.1391, 0.176, 0.9321], ["O", 0.8618, 0.1619, 0.6589], ["Lu", 0.472, 0.3273, 0.6833], ["O", 0.876, 0.3225, 0.8941], ["Lu", 0.3039, 0.093, 0.8749], ["Lu", 0.0263, 0.1947, 0.6888], ["O", 0.0237, 0.8112, 0.7172], ["O", 0.018, 0.5347, 0.9639], ["O", 0.9911, 0.2617, 0.8501], ["Si", 0.6591, 0.3853, 0.7323], ["Lu", 0.0282, 0.59, 0.796], ["O", 0.311, 0.1591, 0.9553], ["Lu", 0.4767, 0.0304, 0.7382], ["Lu", 0.427, 0.4457, 0.8674], ["O", 0.5677, 0.2314, 0.7151], ["Lu", 0.5571, 0.6059, 0.7572], ["O", 0.6853, 0.3756, 0.9625], ["Lu", 0.3931, 0.9781, 0.9325], ["Lu", 0.1864, 0.9996, 0.686], ["O", 0.5789, 0.5489, 0.9076], ["Lu", 0.734, 0.2224, 0.6818], ["Si", 0.1633, 0.654, 0.9477], ["O", 0.0937, 0.9501, 0.8846], ["O", 0.6417, 0.4737, 0.8616], ["Si", 0.243, 0.4231, 0.7972], ["O", 0.9158, 0.2762, 0.7152], ["O", 0.9523, 0.4584, 0.6601], ["O", 0.1066, 0.2594, 0.7979], ["O", 0.8169, 0.1782, 0.9585], ["O", 0.6563, 0.7988, 0.9613], ["O", 0.1427, 0.3254, 0.9577], ["Lu", 0.2396, 0.1893, 0.7551], ["O", 0.2259, 0.2083, 0.7085], ["O", 0.0884, 0.9726, 0.7677], ["Si", 0.7926, 0.6213, 0.8118], ["O", 0.7203, 0.098, 0.8693], ["O", 0.3171, 0.2802, 0.8996], ["O", 0.1878, 0.3777, 0.6618], ["O", 0.5864, 0.4734, 0.7217], ["O", 0.516, 0.088, 0.9665], ["Si", 0.3305, 0.5172, 0.6742], ["Lu", 0.6668, 0.2801, 0.8718], ["O", 0.8167, 0.4852, 0.8183], ["O", 0.5473, 0.0204, 0.6628], ["O", 0.3182, 0.4697, 0.8291], ["O", 0.9669, 0.027, 0.8304], ["O", 0.4577, 0.4918, 0.6607], ["O", 0.5211, 0.8909, 0.9258], ["O", 0.8653, 0.6942, 0.8935], ["O", 0.2695, 0.008, 0.7313], ["O", 0.858, 0.7477, 0.8372], ["O", 0.4878, 0.8293, 0.8336], ["Lu", 0.0954, 0.7498, 0.8816], ["O", 0.3324, 0.4195, 0.769], ["Si", 0.3995, 0.163, 0.8172], ["Lu", 0.8492, 0.3691, 0.9391], ["Lu", 0.6182, 0.9171, 0.7961], ["O", 0.728, 0.4296, 0.9092], ["O", 0.1598, 0.8183, 0.6619], ["O", 0.1686, 0.772, 0.7643], ["Si", 0.7503, 0.9414, 0.7326], ["Lu", 0.5202, 0.8391, 0.6858], ["O", 0.8486, 0.6681, 0.6623], ["Lu", 0.7213, 0.2662, 0.7955], ["O", 0.8176, 0.4446, 0.7178], ["O", 0.1198, 0.6773, 0.8391], ["O", 0.9404, 0.1114, 0.8995]]}, "structure_after_r2scan": {"lattice_angstrom": [[9.567, 5.524, 0.0], [-9.567, 5.524, 0.0], [0.0, 0.0, 45.238]], "sites_fractional": [["Ga", 0.9963, 0.4929, 0.6206], ["Ga", 0.1695, 0.8311, 0.6208], ["Ga", 0.0034, 0.0002, 0.6208], ["Ga", 0.1714, 0.3402, 0.6192], ["Ga", 0.3361, 0.6703, 0.6175], ["Ga", 0.3362, 0.1639, 0.6182], ["Ga", 0.5002, 0.5026, 0.6186], ["Ga", 0.6715, 0.834, 0.6194], ["Ga", 0.5094, 0.006, 0.6224], ["Ga", 0.669, 0.3373, 0.6199], ["Ga", 0.8376, 0.6651, 0.6213], ["Ga", 0.8406, 0.1657, 0.6189], ["N", 0.1655, 0.6634, 0.6062], ["N", 0.3385, 0.997, 0.6063], ["N", 0.169, 0.1698, 0.6068], ["N", 0.3361, 0.5032, 0.6045], ["N", 0.505, 0.8375, 0.6061], ["N", 0.5004, 0.3354, 0.6057], ["N", 0.6701, 0.6651, 0.6063], ["N", 0.8382, 0.9984, 0.6053], ["N", 0.6733, 0.1708, 0.6063], ["N", 0.8344, 0.5009, 0.6054], ["N", 0.0036, 0.8344, 0.6065], ["N", 0.0048, 0.3334, 0.6049], ["Ga", 0.1656, 0.6661, 0.563], ["Ga", 0.3343, 0.9986, 0.5631], ["Ga", 0.1662, 0.1669, 0.5631], ["Ga", 0.3334, 0.5001, 0.5619], ["Ga", 0.5012, 0.835, 0.563], ["Ga", 0.5005, 0.3339, 0.5626], ["Ga", 0.6678, 0.6666, 0.563], ["Ga", 0.8343, 0.9999, 0.5626], ["Ga", 0.6672, 0.1671, 0.5632], ["Ga", 0.8334, 0.5004, 0.5629], ["Ga", 0.0002, 0.8333, 0.5634], ["Ga", 0.0006, 0.3337, 0.5625], ["N", 0.0, 0.5, 0.5487], ["N", 0.1667, 0.8333, 0.5487], ["N", 0.0, 0.0, 0.5487], ["N", 0.1667, 0.3333, 0.5487], ["N", 0.3333, 0.6667, 0.5487], ["N", 0.3333, 0.1667, 0.5487], ["N", 0.5, 0.5, 0.5487], ["N", 0.6667, 0.8333, 0.5487], ["N", 0.5, 0.0, 0.5487], ["N", 0.6667, 0.3333, 0.5487], ["N", 0.8333, 0.6667, 0.5487], ["N", 0.8333, 0.1667, 0.5487], ["Ga", 0.0, 0.5, 0.5054], ["Ga", 0.1667, 0.8333, 0.5054], ["Ga", 0.0, 0.0, 0.5054], ["Ga", 0.1667, 0.3333, 0.5054], ["Ga", 0.3333, 0.6667, 0.5054], ["Ga", 0.3333, 0.1667, 0.5054], ["Ga", 0.5, 0.5, 0.5054], ["Ga", 0.6667, 0.8333, 0.5054], ["Ga", 0.5, 0.0, 0.5054], ["Ga", 0.6667, 0.3333, 0.5054], ["Ga", 0.8333, 0.6667, 0.5054], ["Ga", 0.8333, 0.1667, 0.5054], ["N", 0.1667, 0.6667, 0.4913], ["N", 0.3333, 1.0, 0.4913], ["N", 0.1667, 0.1667, 0.4913], ["N", 0.3333, 0.5, 0.4913], ["N", 0.5, 0.8333, 0.4913], ["N", 0.5, 0.3333, 0.4913], ["N", 0.6667, 0.6667, 0.4913], ["N", 0.8333, 1.0, 0.4913], ["N", 0.6667, 0.1667, 0.4913], ["N", 0.8333, 0.5, 0.4913], ["N", 0.0, 0.8333, 0.4913], ["N", 1.0, 0.3333, 0.4913], ["Ga", 0.1667, 0.6667, 0.448], ["Ga", 0.3333, 1.0, 0.448], ["Ga", 0.1667, 0.1667, 0.448], ["Ga", 0.3333, 0.5, 0.448], ["Ga", 0.5, 0.8333, 0.448], ["Ga", 0.5, 0.3333, 0.448], ["Ga", 0.6667, 0.6667, 0.448], ["Ga", 0.8333, 1.0, 0.448], ["Ga", 0.6667, 0.1667, 0.448], ["Ga", 0.8333, 0.5, 0.448], ["Ga", 0.0, 0.8333, 0.448], ["Ga", 1.0, 0.3333, 0.448], ["N", 0.0, 0.5, 0.4338], ["N", 0.1667, 0.8333, 0.4338], ["N", 0.0, 0.0, 0.4338], ["N", 0.1667, 0.3333, 0.4338], ["N", 0.3333, 0.6667, 0.4338], ["N", 0.3333, 0.1667, 0.4338], ["N", 0.5, 0.5, 0.4338], ["N", 0.6667, 0.8333, 0.4338], ["N", 0.5, 0.0, 0.4338], ["N", 0.6667, 0.3333, 0.4338], ["N", 0.8333, 0.6667, 0.4338], ["N", 0.8333, 0.1667, 0.4338], ["Ga", 0.0, 0.5, 0.3906], ["Ga", 0.1667, 0.8333, 0.3906], ["Ga", 0.0, 0.0, 0.3906], ["Ga", 0.1667, 0.3333, 0.3906], ["Ga", 0.3333, 0.6667, 0.3906], ["Ga", 0.3333, 0.1667, 0.3906], ["Ga", 0.5, 0.5, 0.3906], ["Ga", 0.6667, 0.8333, 0.3906], ["Ga", 0.5, 0.0, 0.3906], ["Ga", 0.6667, 0.3333, 0.3906], ["Ga", 0.8333, 0.6667, 0.3906], ["Ga", 0.8333, 0.1667, 0.3906], ["N", 0.1667, 0.6667, 0.3764], ["N", 0.3333, 1.0, 0.3764], ["N", 0.1667, 0.1667, 0.3764], ["N", 0.3333, 0.5, 0.3764], ["N", 0.5, 0.8333, 0.3764], ["N", 0.5, 0.3333, 0.3764], ["N", 0.6667, 0.6667, 0.3764], ["N", 0.8333, 1.0, 0.3764], ["N", 0.6667, 0.1667, 0.3764], ["N", 0.8333, 0.5, 0.3764], ["N", 0.0, 0.8333, 0.3764], ["N", 1.0, 0.3333, 0.3764], ["H", 0.3333, 1.0, 0.3539], ["H", 0.1667, 0.1667, 0.3539], ["H", 0.3333, 0.5, 0.3539], ["H", 0.5, 0.8333, 0.3539], ["H", 0.6667, 0.6667, 0.3539], ["H", 0.6667, 0.1667, 0.3539], ["H", 0.8333, 0.5, 0.3539], ["H", 0.0, 0.8333, 0.3539], ["H", 1.0, 0.3333, 0.3539], ["Ga", 0.0011, 0.5018, 0.0049], ["Ga", 0.1689, 0.8329, 0.0001], ["Ga", 0.9934, 0.002, 0.9965], ["Ga", 0.1633, 0.3338, 0.9974], ["Ga", 0.3312, 0.6647, 0.0005], ["Ga", 0.3275, 0.1613, 0.9969], ["Ga", 0.4923, 0.495, 0.9992], ["Ga", 0.6627, 0.8285, 0.0008], ["Ga", 0.5017, 0.0104, 0.0014], ["Ga", 0.6593, 0.3267, 0.0007], ["Ga", 0.8287, 0.6625, 0.0066], ["Ga", 0.83, 0.1691, 0.9995], ["N", 0.1687, 0.6695, 0.0157], ["N", 0.3263, 0.9987, 0.0148], ["N", 0.1618, 0.1644, 0.0126], ["N", 0.329, 0.4992, 0.0142], ["N", 0.4969, 0.8352, 0.0132], ["N", 0.4925, 0.3283, 0.0136], ["N", 0.6614, 0.661, 0.015], ["N", 0.8288, 0.9994, 0.0135], ["N", 0.6704, 0.1706, 0.0165], ["N", 0.8314, 0.4985, 0.0159], ["N", 0.9984, 0.8337, 0.0117], ["N", 0.9981, 0.3325, 0.0145], ["Ga", 0.1682, 0.668, 0.0583], ["Ga", 0.3326, 0.0011, 0.0573], ["Ga", 0.1667, 0.1668, 0.0558], ["Ga", 0.3319, 0.4991, 0.057], ["Ga", 0.4992, 0.834, 0.0569], ["Ga", 0.498, 0.3319, 0.0566], ["Ga", 0.6641, 0.6655, 0.0582], ["Ga", 0.8334, 0.0008, 0.0567], ["Ga", 0.6679, 0.1674, 0.0583], ["Ga", 0.8323, 0.4982, 0.0588], ["Ga", 0.0019, 0.836, 0.057], ["Ga", 0.0001, 0.3316, 0.0573], ["N", 0.0, 0.5, 0.0716], ["N", 0.1667, 0.8333, 0.0716], ["N", 0.0, 0.0, 0.0716], ["N", 0.1667, 0.3333, 0.0716], ["N", 0.3333, 0.6667, 0.0716], ["N", 0.3333, 0.1667, 0.0716], ["N", 0.5, 0.5, 0.0716], ["N", 0.6667, 0.8333, 0.0716], ["N", 0.5, 0.0, 0.0716], ["N", 0.6667, 0.3333, 0.0716], ["N", 0.8333, 0.6667, 0.0716], ["N", 0.8333, 0.1667, 0.0716], ["Ga", 0.0, 0.5, 0.1148], ["Ga", 0.1667, 0.8333, 0.1148], ["Ga", 0.0, 0.0, 0.1148], ["Ga", 0.1667, 0.3333, 0.1148], ["Ga", 0.3333, 0.6667, 0.1148], ["Ga", 0.3333, 0.1667, 0.1148], ["Ga", 0.5, 0.5, 0.1148], ["Ga", 0.6667, 0.8333, 0.1148], ["Ga", 0.5, 0.0, 0.1148], ["Ga", 0.6667, 0.3333, 0.1148], ["Ga", 0.8333, 0.6667, 0.1148], ["Ga", 0.8333, 0.1667, 0.1148], ["N", 0.1667, 0.6667, 0.129], ["N", 0.3333, 1.0, 0.129], ["N", 0.1667, 0.1667, 0.129], ["N", 0.3333, 0.5, 0.129], ["N", 0.5, 0.8333, 0.129], ["N", 0.5, 0.3333, 0.129], ["N", 0.6667, 0.6667, 0.129], ["N", 0.8333, 1.0, 0.129], ["N", 0.6667, 0.1667, 0.129], ["N", 0.8333, 0.5, 0.129], ["N", 0.0, 0.8333, 0.129], ["N", 1.0, 0.3333, 0.129], ["Ga", 0.1667, 0.6667, 0.1722], ["Ga", 0.3333, 1.0, 0.1722], ["Ga", 0.1667, 0.1667, 0.1722], ["Ga", 0.3333, 0.5, 0.1722], ["Ga", 0.5, 0.8333, 0.1722], ["Ga", 0.5, 0.3333, 0.1722], ["Ga", 0.6667, 0.6667, 0.1722], ["Ga", 0.8333, 1.0, 0.1722], ["Ga", 0.6667, 0.1667, 0.1722], ["Ga", 0.8333, 0.5, 0.1722], ["Ga", 0.0, 0.8333, 0.1722], ["Ga", 1.0, 0.3333, 0.1722], ["N", 0.0, 0.5, 0.1864], ["N", 0.1667, 0.8333, 0.1864], ["N", 0.0, 0.0, 0.1864], ["N", 0.1667, 0.3333, 0.1864], ["N", 0.3333, 0.6667, 0.1864], ["N", 0.3333, 0.1667, 0.1864], ["N", 0.5, 0.5, 0.1864], ["N", 0.6667, 0.8333, 0.1864], ["N", 0.5, 0.0, 0.1864], ["N", 0.6667, 0.3333, 0.1864], ["N", 0.8333, 0.6667, 0.1864], ["N", 0.8333, 0.1667, 0.1864], ["Ga", 0.0, 0.5, 0.2296], ["Ga", 0.1667, 0.8333, 0.2296], ["Ga", 0.0, 0.0, 0.2296], ["Ga", 0.1667, 0.3333, 0.2296], ["Ga", 0.3333, 0.6667, 0.2296], ["Ga", 0.3333, 0.1667, 0.2296], ["Ga", 0.5, 0.5, 0.2296], ["Ga", 0.6667, 0.8333, 0.2296], ["Ga", 0.5, 0.0, 0.2296], ["Ga", 0.6667, 0.3333, 0.2296], ["Ga", 0.8333, 0.6667, 0.2296], ["Ga", 0.8333, 0.1667, 0.2296], ["N", 0.1667, 0.6667, 0.2438], ["N", 0.3333, 1.0, 0.2438], ["N", 0.1667, 0.1667, 0.2438], ["N", 0.3333, 0.5, 0.2438], ["N", 0.5, 0.8333, 0.2438], ["N", 0.5, 0.3333, 0.2438], ["N", 0.6667, 0.6667, 0.2438], ["N", 0.8333, 1.0, 0.2438], ["N", 0.6667, 0.1667, 0.2438], ["N", 0.8333, 0.5, 0.2438], ["N", 0.0, 0.8333, 0.2438], ["N", 1.0, 0.3333, 0.2438], ["H", 0.3333, 1.0, 0.2663], ["H", 0.1667, 0.1667, 0.2663], ["H", 0.3333, 0.5, 0.2663], ["H", 0.5, 0.8333, 0.2663], ["H", 0.6667, 0.6667, 0.2663], ["H", 0.6667, 0.1667, 0.2663], ["H", 0.8333, 0.5, 0.2663], ["H", 0.0, 0.8333, 0.2663], ["H", 1.0, 0.3333, 0.2663], ["O", 0.8231, 0.1442, 0.8073], ["Lu", 0.5043, 0.3388, 0.9352], ["Si", 0.7151, 0.5523, 0.8919], ["O", 0.6821, 0.8276, 0.6595], ["Lu", 0.7718, 0.9851, 0.9362], ["O", 0.1973, 0.8132, 0.9585], ["O", 0.4755, 0.4933, 0.9594], ["Lu", 0.0504, 0.903, 0.8122], ["O", 0.3551, 0.6625, 0.6586], ["O", 0.777, 0.939, 0.7668], ["O", 0.5747, 0.0616, 0.7782], ["O", 0.6661, 0.0215, 0.7185], ["Lu", 0.5405, 0.8873, 0.8788], ["O", 0.3034, 0.6496, 0.9583], ["Si", 0.9691, 0.1693, 0.8199], ["O", 0.4787, 0.7351, 0.7694], ["O", 0.0841, 0.5518, 0.7225], ["Lu", 0.2891, 0.6608, 0.7442], ["O", 0.3702, 0.2587, 0.8402], ["O", 0.6452, 0.3293, 0.6601], ["O", 0.9253, 0.7065, 0.7878], ["O", 0.9692, 0.0074, 0.9563], ["Lu", 0.3036, 0.6518, 0.8409], ["Si", 0.889, 0.1964, 0.8786], ["O", 0.6506, 0.6001, 0.7961], ["O", 0.3891, 0.1846, 0.782], ["Si", 0.1256, 0.8736, 0.7465], ["Lu", 0.009, 0.6366, 0.6851], ["O", 0.3392, 0.1506, 0.6584], ["O", 0.666, 0.7853, 0.7194], ["O", 0.3787, 0.836, 0.718], ["Lu", 0.4965, 0.6676, 0.9304], ["O", 0.3593, 0.5578, 0.7088], ["O", 0.4978, 0.1685, 0.9015], ["O", 0.5534, 0.1911, 0.8293], ["O", 0.9039, 0.012, 0.7147], ["Si", 0.9445, 0.4125, 0.7327], ["O", 0.3184, 0.8975, 0.8855], ["O", 0.9241, 0.3974, 0.7679], ["O", 0.6613, 0.3711, 0.766], ["O", 0.2687, 0.0093, 0.8268], ["Lu", 0.8809, 0.8855, 0.8731], ["O", 0.1211, 0.6285, 0.9137], ["O", 0.4027, 0.639, 0.8817], ["O", 0.2004, 0.544, 0.7915], ["O", 0.6991, 0.8447, 0.8967], ["O", 0.0154, 0.003, 0.6628], ["Lu", 0.8317, 0.8213, 0.6864], ["Lu", 0.1403, 0.1801, 0.9321], ["O", 0.8665, 0.165, 0.6587], ["Lu", 0.4744, 0.3265, 0.6834], ["O", 0.8783, 0.322, 0.894], ["Lu", 0.3028, 0.0917, 0.8743], ["Lu", 0.0315, 0.1969, 0.6885], ["O", 0.0236, 0.8107, 0.7172], ["O", 0.0191, 0.5347, 0.9641], ["O", 0.9967, 0.2616, 0.8504], ["Si", 0.6633, 0.387, 0.732], ["Lu", 0.0281, 0.5894, 0.7958], ["O", 0.3086, 0.1641, 0.9556], ["Lu", 0.4775, 0.0333, 0.7387], ["Lu", 0.4255, 0.4435, 0.8669], ["O", 0.5681, 0.2326, 0.7152], ["Lu", 0.555, 0.6025, 0.7562], ["O", 0.6875, 0.3803, 0.9623], ["Lu", 0.3954, 0.978, 0.932], ["Lu", 0.189, 0.0003, 0.6859], ["O", 0.5781, 0.5464, 0.9072], ["Lu", 0.7331, 0.2152, 0.6826], ["Si", 0.1631, 0.6545, 0.9476], ["O", 0.0922, 0.9471, 0.8825], ["O", 0.6403, 0.4716, 0.861], ["Si", 0.2434, 0.4236, 0.7967], ["O", 0.9227, 0.2769, 0.7152], ["O", 0.965, 0.466, 0.6597], ["O", 0.1076, 0.2596, 0.7976], ["O", 0.8147, 0.179, 0.9585], ["O", 0.6598, 0.8008, 0.9612], ["O", 0.1441, 0.3296, 0.9579], ["Lu", 0.2377, 0.1888, 0.755], ["O", 0.2314, 0.2119, 0.7081], ["O", 0.0876, 0.9715, 0.7679], ["Si", 0.791, 0.6199, 0.811], ["O", 0.7235, 0.0977, 0.8689], ["O", 0.3163, 0.2787, 0.8993], ["O", 0.1932, 0.3806, 0.6616], ["O", 0.5952, 0.4786, 0.7207], ["O", 0.51, 0.0937, 0.9668], ["Si", 0.3361, 0.5195, 0.6742], ["Lu", 0.6666, 0.2781, 0.8716], ["O", 0.8166, 0.4847, 0.8178], ["O", 0.551, 0.018, 0.6624], ["O", 0.3188, 0.4709, 0.8286], ["O", 0.9645, 0.0255, 0.8299], ["O", 0.462, 0.4924, 0.6606], ["O", 0.5277, 0.8973, 0.9261], ["O", 0.8638, 0.6933, 0.893], ["O", 0.2685, 0.0076, 0.7314], ["O", 0.8538, 0.7458, 0.8364], ["O", 0.4908, 0.8301, 0.8338], ["Lu", 0.0952, 0.7488, 0.8811], ["O", 0.3328, 0.4192, 0.7686], ["Si", 0.4002, 0.1639, 0.8167], ["Lu", 0.8503, 0.3716, 0.9387], ["Lu", 0.6197, 0.9174, 0.7959], ["O", 0.7291, 0.4292, 0.9085], ["O", 0.1632, 0.8205, 0.6616], ["O", 0.1683, 0.7714, 0.7641], ["Si", 0.7567, 0.9499, 0.7326], ["Lu", 0.524, 0.8386, 0.6866], ["O", 0.8534, 0.6696, 0.6622], ["Lu", 0.7224, 0.2671, 0.7953], ["O", 0.8208, 0.4419, 0.7174], ["O", 0.1199, 0.6765, 0.8389], ["O", 0.9409, 0.1102, 0.8995]]}, "definitions": "The barrier for holes is the channel's valence edge less the insulator's, and that for electrons is the insulator's conduction edge less the channel's. By our own rule, the glass's valence edge passes over one filled level for every 20 anions, which in oxides usually puts it 0.2 to 0.7 eV under the highest, and with nitrogen can put it further. Its conduction edge passes over up to as many empty levels that are spread over fewer than ten atoms.", "run_times": ["r²SCAN and HSE06 on the channel's crystal (4 atoms): 11 s on 16 vCPUs (Intel Xeon).", "melt, quench and vibrations of the glass with PET-MAD, 6 runs (106 atoms): 915 to 2,769 s each on 4 vCPUs (AMD EPYC, Intel Xeon).", "r²SCAN relaxation of the glass in the DFT code, 6 runs (106 atoms): 252 to 762 s each on 16 vCPUs (AMD EPYC, Intel Xeon).", "levels of the glass in the DFT code, once with HSE06 and twice with dielectric-dependent PBE0, 6 runs (106 atoms): 599 to 794 s each on 16 vCPUs (Intel Xeon).", "melt and quench of the insulator on the channel with PET-MAD, 10 runs (283 atoms): 1,210 to 1,611 s each on 16 vCPUs (AMD EPYC).", "r²SCAN relaxation of the stack in the DFT code, 10 runs (373 atoms): 487 to 1,482 s each on 16 vCPUs (AMD EPYC, Intel Xeon)."]}